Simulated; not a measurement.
{"what": "Modifying a surface, as before an etch: added HF, on bare GaAs(110)", "coverage": "6 HF molecules in the cell, which is 4.4 per nm², or 1 for each (1×1) cell of the unreconstructed face", "series": "The coverage changes, through 1, 3, 6, 9 and 12 in the cell.", "method": "Plane-wave PAW DFT in our DFT code, with a smooth cutoff centred on 570 eV, a Γ-centred 3×3 mesh, a dipole correction, and Gaussian smearing of 0.02 eV, extrapolated to zero. Slabs and gases were relaxed in r²SCAN+rVV10. RPBE, rev-vdW-DF2 and HSE06 are single points on the r²SCAN+rVV10 structures and lattice, and of those only rev-vdW-DF2 has dispersion. The cell keeps the untreated lattice, so a modified layer can be strained. Energies have no zero-point, thermal or spin–orbit terms, and none is a barrier. Each slab's energy had a search for lower electronic states, spin-polarised ones included (a lighter one in HSE06). Each gas is the lowest of a few shapes, in each functional's own lowest spin, which needn't be the measured ground state.", "starting_surface": "Ga₃₀As₃₀, over 135.3 Å². The slab was cut from the bulk crystal, with 5 atomic layers and a bare, relaxed back. The lowest 2 are held.", "search": "Basin hopping with short anneals, on the learned potentials PET-MAD-XS and PET-MAD-S (1.6), which have no spin, tried 16,546 structures, with the added atoms on the surface, in its bonds and beneath it. The lowest structures on like materials and with other added elements were also tried here, first on a learned potential. The surface's own atoms could move, but none was added or lost. A structure didn't count if a molecule had come off (but for a hydride that hydrogen bonds hold), if two like added atoms had bonded, if one lay among the held atoms, or if it stood over 6 Å above the starting top. DFT calculated 16 of them and relaxed 6, with PET-MAD-S choosing the optimiser's steps. The lowest in this cell needn't be the real surface's form, nor one that it can reach.", "known_errors": "This kind's check against measurements passed for structures, and missed for energies and levels. In r²SCAN+rVV10, 25 bond lengths of adatoms on metals, Si and Ge were off by a mean 1.3% (0.03 Å), and the commonest site was right in all 30 layers, though for I on Ni(100) the lowest structure was a rebuilt one, and not the measured overlayer. It overbound H, O, Cl and I on metals by a mean 12% of the bond to the free atom (0.41 eV in 14 cases, against a mark of 8%), and by 28% in the four with a halogen. On those 14, rev-vdW-DF2 erred by 12% and RPBE by 5%. They take the lowest calculated coverage, which can be below the measured one. In r²SCAN+rVV10, eight changes of a work function, ionisation energy or electron affinity were off by a mean 38% (0.51 eV, against a mark of 25%), and 11 of 12 measured signs were right. The largest error was 87% (2.6 eV), for O on diamond, where the search found a rebuilt layer that the real surface needn't have. No binding energy was checked on a semiconductor. Against nine measured enthalpies of reactions among main-group gases, the bare electronic energies were off by a mean 2% (0.16 eV) in r²SCAN+rVV10, 8% in RPBE, 5% in rev-vdW-DF2 and 2% in HSE06. Against four of tungsten's fluorides, which also lack spin–orbit coupling, r²SCAN+rVV10 overbound by a mean 7% (0.9 eV). Removal energies haven't been checked against measurements, and aren't etch rates. They can jump by several eV between coverages, with how well the hole heals. Of about 1,600 whose remaining atoms another calculation also reached, a fifth were over 10% lower with the rest in its lowest known form. RPBE's removal energies can be far below the others'. In one test each on Si, TiN and HfO₂, relaxing the slabs in RPBE at its own volume raised them by 1, 5 and 19% (up to 0.65 eV), which closed under a fifth of that difference. A second search, twice as hard and from another seed, ended over 0.05 eV a cell above or below the first in 3 of 78 plain overlayers, and in 33 of 76 rebuilt layers. Those 33 differed by a median 3% of the mean reaction energy (0.04 eV), and four by over 10%. On the same structures and one k-point, VASP differed from our DFT code by a mean 0.7% in both 173 reaction energies (0.01 eV) and 100 removal energies (0.03 eV).", "lowest_structure_in_r²SCAN+rVV10": "The added atoms lie on the surface, and break none of its back bonds. Still whole: 0 of the 6 HF.", "reaction_energies_eV (negative is downhill)": [{"reaction": "HF(g) → HF(surface, split or whole)", "mean_from_the_starting_surface": {"r²SCAN+rVV10": -1.12, "RPBE": -0.61, "rev-vdW-DF2": -0.88, "HSE06": -0.87}, "methods_on_its_sign": "they agree", "mean_from_3_to_6_in_the_cell": {"r²SCAN+rVV10": -1.18, "RPBE": -0.65, "rev-vdW-DF2": -0.92, "HSE06": -0.93}}], "taking_off_an_atom": {"about": "The energy to take one atom of the surface into the gas, alone or with ligands from within 5 Å. PET-MAD-S ranked up to 12 unlike atoms that have enough within that reach, mostly with only their own and the nearest others, and DFT relaxed what the easiest of those left behind. That had no further search, so each value is an upper bound on its reaction's energy in this cell. A lone atom was taken from a modified site. Bonds and moves are net changes, since a like atom can drop into the hole. Only these products were tried.", "from_this_surface": [{"leaves_as": "GaF(g)", "its_unpaired_electrons_in_r²SCAN+rVV10": 0, "energy_eV": {"r²SCAN+rVV10": 4.03, "RPBE": 2.47, "rev-vdW-DF2": 2.91, "HSE06": 3.98}, "methods_on_the_sign": "they agree", "bonds_cut": {"As–Ga": 3}, "its_ligands": "It had 1 of its 1 ligand already.", "atoms_tried": 2, "largest_move_of_the_rest_Å": 0.3, "doubts": ["Some of these results are doubtful; see the notes after them."], "notes_on_the_results": {"doubts": ["It has little or no gap in r²SCAN+rVV10, and the mesh was chosen for a slab with one."]}}, {"leaves_as": "GaF₃(g)", "its_unpaired_electrons_in_r²SCAN+rVV10": 0, "energy_eV": {"r²SCAN+rVV10": 3.68, "RPBE": 2.43, "rev-vdW-DF2": 3.06, "HSE06": 3.2}, "methods_on_the_sign": "they agree", "bonds_cut": {"As–Ga": 3, "Ga–F": 2}, "its_ligands": "It had 1 of its 3 ligands, and took 2 from other atoms.", "atoms_tried": 1, "largest_move_of_the_rest_Å": 0.84}, {"leaves_as": "AsF₃(g)", "its_unpaired_electrons_in_r²SCAN+rVV10": 0, "energy_eV": {"r²SCAN+rVV10": 5.14, "RPBE": 3.21, "rev-vdW-DF2": 3.83, "HSE06": 4.52}, "methods_on_the_sign": "they agree", "bonds_cut": {"Ga–F": 3, "As–Ga": 3, "As–H": 1}, "net_bonds_gained_by_the_rest": {"Ga–H": 1}, "its_ligands": "It had none of its 3 ligands, and took 3 from other atoms.", "atoms_tried": 1, "largest_move_of_the_rest_Å": 2.0}], "from_the_starting_surface": [{"leaves_as": "Ga(g)", "its_unpaired_electrons_in_r²SCAN+rVV10": 1, "energy_eV": {"r²SCAN+rVV10": 5.01, "RPBE": 3.89, "rev-vdW-DF2": 4.36, "HSE06": 4.7}, "methods_on_the_sign": "they agree", "bonds_cut": {"As–Ga": 3}, "net_bonds_gained_by_the_rest": {"As–As": 1}, "atoms_tried": 2, "largest_move_of_the_rest_Å": 1.27}]}, "the_modified_layer": {"about": "All in r²SCAN+rVV10, as means over each group. For the surface's own atoms, two numbers are the values before and after the modification. Bonds are judged by distance. A back bond joins two of the starting surface's atoms, other than H and terminal groups, and counts as broken once it's 25% longer or another atom has gone into it. ICOHP (more negative for a stronger covalent bond, and not a bond energy) and the bond order ICOBI come from our DFT code's own, still provisional projection, and compare only between bonds of the same elements. Bader's charges are left out where their basins are in doubt. Löwdin's depend on the projection, and show only trends.", "added_atoms": [{"atoms": "6 F, bonded to 1 Ga", "height_over_those_Å": 1.31, "Bader_charge_e": -0.74, "Löwdin_charge_e": -0.51, "F–Ga": {"length_Å": 1.772, "ICOHP_eV": -6.57, "ICOBI": 0.65}}, {"atoms": "6 H, bonded to 1 As", "height_over_those_Å": 1.19, "Bader_charge_e": -0.13, "Löwdin_charge_e": 0.1, "H–As": {"length_Å": 1.504, "ICOHP_eV": -6.17, "ICOBI": 0.94}}], "lowest_and_highest_added_atom_over_the_starting_top_Å": [0.92, 1.09], "mean_distance_to_the_nearest_like_added_atom_Å": {"F": 3.99, "H": 3.99}, "the_surface's_atoms": [{"atoms": "6 As, bonded to 1 H of the added atoms", "rise_Å": -0.27, "Bader_charge_e": [-0.63, -0.3], "change_of_Löwdin_charge_e": 0.18, "back_bonds_an_atom": {"before": 3.0, "kept": 3.0}, "kept_back_bonds": {"to": "Ga", "length_Å": [2.435, 2.444], "ICOHP_eV": [-5.25, -5.06], "ICOBI": [0.933, 0.8]}}, {"atoms": "6 Ga, bonded to 1 F of the added atoms", "rise_Å": 0.45, "Bader_charge_e": [0.68, 1.18], "change_of_Löwdin_charge_e": 0.29, "back_bonds_an_atom": {"before": 3.0, "kept": 3.0}, "kept_back_bonds": {"to": "As", "length_Å": [2.416, 2.439], "ICOHP_eV": [-5.45, -5.03], "ICOBI": [0.938, 0.785]}}], "broken_back_bonds_in_the_cell": 0}, "levels_eV": {"about": "The edges are the highest filled and lowest empty levels on the mesh, from the vacuum over the top face. The whole slab's are often states of its untreated back, so the upper half's take only levels with a third or more of their weight above about the starting slab's middle, and can jump by 1 eV or more as a level crosses that share. They are a thin slab's, which may be surface states, and aren't the bulk's ionisation energy or electron affinity.", "edges": {"r²SCAN+rVV10": {"before": {"whole_slab": [-5.17, -4.08], "upper_half": [-5.17, -4.08]}, "after": {"whole_slab": [-6.22, -4.93], "upper_half": [-6.22, -4.65]}}, "HSE06": {"before": {"whole_slab": [-5.33, -3.91], "upper_half": [-5.33, -3.91]}, "after": {"whole_slab": [-6.47, -4.82], "upper_half": [-6.47, -4.48]}}}, "rise_of_the_vacuum_level_over_the_held_atoms'_potential": {"r²SCAN+rVV10": 1.02, "RPBE": 1.07, "rev-vdW-DF2": 1.08, "HSE06": 1.1}}, "other_structures": {"others_that_r²SCAN+rVV10_relaxed_to_within_0.01_to_0.2_eV_a_cell": 0, "some_with_other_sites_or_bonds (which needn't be the next lowest)": [{"r²SCAN+rVV10_energy_above_this_one_eV_a_cell": 0.41, "added_atoms": "4 F bonded to 1 Ga and 1 H; 4 H bonded to 1 As; 2 F bonded to 1 Ga; 2 H bonded to 2 F. Broken bonds of the surface's own: 0."}, {"r²SCAN+rVV10_energy_above_this_one_eV_a_cell": 0.57, "added_atoms": "6 H bonded to 1 As; 5 F bonded to 1 Ga; 1 F bonded to 2 Ga, with at least one of those over 0.6 Å above it. Broken bonds of the surface's own: 1."}]}, "structure": {"about": "Relaxed in r²SCAN+rVV10, in Cartesian Å, and without its 36 deepest atoms.", "cell": [[11.98, 0.0, 0.0], [0.0, 11.295, 0.0], [0.0, 0.0, 28.0]], "added": ["F 11.98 4.42 11.55", "F 3.99 10.07 11.55", "F 3.99 4.42 11.55", "F 7.99 10.07 11.55", "F 7.99 4.42 11.55", "F 11.98 10.07 11.55", "H 5.99 2.28 11.38", "H 2.00 2.28 11.38", "H 2.00 7.93 11.38", "H 5.99 7.93 11.38", "H 9.98 7.93 11.38", "H 9.98 2.28 11.38"], "others": ["Ga 11.98 5.61 10.24", "Ga 3.99 11.26 10.24", "Ga 7.99 11.26 10.24", "Ga 3.99 5.61 10.24", "Ga 7.99 5.61 10.24", "Ga 11.98 11.26 10.24", "As 5.99 1.36 10.19", "As 9.98 1.36 10.19", "As 2.00 1.36 10.19", "As 5.99 7.01 10.19", "As 9.98 7.01 10.19", "As 2.00 7.01 10.19", "As 0.00 4.23 8.23", "As 3.99 9.88 8.23", "As 7.99 9.88 8.23", "As 3.99 4.23 8.23", "As 7.99 4.23 8.23", "As 0.00 9.88 8.23", "Ga 2.00 8.47 8.21", "Ga 5.99 8.47 8.21", "Ga 9.98 8.47 8.21", "Ga 2.00 2.82 8.21", "Ga 5.99 2.82 8.21", "Ga 9.98 2.82 8.21"]}, "beyond_DFT": {"method": "The RPA is exact exchange and the random-phase approximation's correlation on PBEsol's orbitals, in our DFT code, as single points without spin on the r²SCAN+rVV10 structures, and rSE adds renormalised single excitations. The slabs have one shifted k-point, or 2×2 where that needed a large correction, and 10 Å or more of vacuum, and the response a cutoff of 200 eV, with our DFT code's own corrections for the mesh and that cutoff. A 2×2 mesh moved three such energies by at most 2%, and six with large corrections by 1 to 22% (about 0.02 eV at most). 400 eV moved three on Si(100) by about 1%. These values haven't been checked against measurements.", "k_mesh": "1×1", "reaction": "HF(g) → HF(surface, split or whole)", "mean_from_the_starting_surface_eV": {"RPA": -0.92, "RPA+rSE": -1.23}}, "run_times": ["r²SCAN+rVV10 relaxation of the starting surface in our DFT code, with other functionals' single points (60 atoms): 781 s on 16 vCPUs (AMD EPYC).", "r²SCAN+rVV10 relaxations of a gas in our DFT code, with other functionals' single points, 5 runs (1 to 4 atoms): 88 to 1,851 s each on 8 vCPUs (AMD EPYC, Intel Xeon).", "relaxations with the treatment undone, on the learned potential PET-MAD-S (1.6): 48 s on 16 vCPUs (Intel Xeon).", "r²SCAN+rVV10 relaxations of the surfaces that products leave behind, in our DFT code, with other functionals' single points (59 atoms): 2,454 s on 16 vCPUs (AMD EPYC).", "HSE06 single points in our DFT code, from r²SCAN+rVV10's states (60 atoms): 89 s on one H200.", "basin hopping on the learned potentials PET-MAD-XS and PET-MAD-S (1.6), 2 runs (72 atoms): 1,597 to 2,037 s each on 16 vCPUs (AMD EPYC).", "r²SCAN+rVV10 relaxations of a coverage's candidates in our DFT code, with other functionals' single points (72 atoms): 2,869 s on 16 vCPUs (AMD EPYC).", "relaxations with a learned potential, and not DFT, 2 runs (72 atoms): 1 s each on one shared H100.", "r²SCAN+rVV10 relaxations of the surfaces that products leave behind, in our DFT code, with other functionals' single points (70 atoms): 5,678 s on 32 vCPUs (AMD EPYC).", "HSE06 single points in our DFT code, from r²SCAN+rVV10's states (70 atoms): 188 s on one H100.", "a look for atoms to remove, on the learned potential PET-MAD-S (1.6): 28 s on 32 vCPUs (AMD EPYC 9755).", "the RPA on PBEsol's orbitals, in our DFT code, 2 runs (60 to 72 atoms): 50 to 53 s each on one H100.", "the RPA on PBEsol's orbitals, in our DFT code (2 atoms): 10 s on one H200."]}